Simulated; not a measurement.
{"property": "XPS core-level shifts at a defect", "host": "silicon", "formula": "Si", "space_group": "Fd-3m", "defect": "Te on a site of Si next to an interstitial F", "symbol": "Te_Si–F_i(+1)", "charge": 1, "series": ["Core-level shifts of Te in silicon", "Core-level shifts of F in silicon", "Core-level shifts of the host's atoms around a guest on a site of Si next to an interstitial F in silicon"], "method": "Every value is calculated by DFT, and not measured, in the plane-wave PAW program VASP 6.6.1. The cell has 216 sites, on a lattice from r²SCAN in our DFT code, with one mean-value k-point, a cutoff of 410 eV and the PAW files F, Si_GW and Te_GW. The start is the lowest state of this charge in an earlier search of many sites, shapes and spins, in r²SCAN and HSE06. Its relaxation is in the meta-GGA r²SCAN, as a closed shell. That state's bonds, charges and core levels are used to choose at most three atoms, within 5.5 Å of the defect. On that structure, r²SCAN, the screened hybrid HSE06 and the GGA PBEsol give each one's binding energy as the difference of two total energies (ΔSCF), without and with a whole core hole. Its electron leaves the cell, the valence electrons relax, and the atoms and the other core electrons are held. The hole has no spin, and there is no spin–orbit coupling. Such an energy holds a constant of the PAW file, so only its shift is given, from a reference in the same supercell. Our own code aligns each cell with the perfect one by its far atoms' core levels, and takes out the potential of a charged defect's images, as Kumagai and Oba's point charges (Phys. Rev. B 89, 195205) in the crystal's calculated static permittivity. The warm-ups start from neutral atoms' density, which in a charged cell draws a harmless warning from VASP's mixer (BRMIX).", "definitions": "A positive shift is to a higher binding energy. It's that between two peaks of one sample, with one Fermi level, in the limit of few defects. A defect that moves the Fermi level also moves all the peaks together, which isn't counted. A charged defect's own potential is counted, with no screening by free carriers or by a nearby defect of the other sign. The initial-state part is from the Kohn–Sham core level in the ground state, and the screening part is the rest, which is negative where the electrons screen the hole better than at the reference. The final state is the one that an SCF with a closed shell reached, and there are no satellites, widths or intensities. Few atoms lie beside a dilute defect, so a shift doesn't show that its peak could be seen. A small v is a vacancy.", "lab_check": "This method missed its lab check, whose mark was a mean miss of 25%. On 36 shifts of a host's atom with one or two known bonds changed, r²SCAN's mean miss was 0.63 eV, or 56% of the measured shifts' mean size (59% in HSE06 and 52% in PBEsol). Of the 34 that were measured at 0.3 eV or more, it gave 33 the right sign and 1 almost no shift, but it gave the smaller shift of Si–H in silicon the wrong sign. All are lines of O, C, Si, Ge or As, so no metal's line was checked, and none was measured at a lone defect in a bulk crystal. They are of the same bond at a surface, at an interface or in a film, where its strain, screening and charge differ. Our shift was too large in 13 of the 14 where our defect was charged (mostly O–H), and too small in 15 of the 22 where it was neutral. On 6 shifts between two forms of a guest, mostly in heavily doped or implanted samples, r²SCAN's mean miss was 2.55 eV (89%), with every sign right. Most of that miss is from two shifts in SiO₂ between forms of opposite charge, which it made about 2.5 times too large.", "known_error": "In our tests in r²SCAN, a cell about twice as large moved 35 shifts at 16 charged defects by a mean 0.02 eV (1.5% of their mean size) and at most 0.08, and 12 shifts at 6 neutral ones by a mean 0.04 eV (6%) and at most 0.15, at a deep defect in silicon. A cutoff of 600 eV with harder PAW files for the light elements moved 20 shifts by a mean 0.01 eV (0.7%). Like atoms' core levels in the perfect cells differ by up to 0.04 eV, and mostly by under 0.01, so a shift of under 0.1 eV means little. Searching 61 defects again, with three times the random moves, found a lower state at 7 of their 183 stable charges (4%).", "notes": ["With one k-point, atoms that should be alike beside a deep defect in silicon can differ in their places and shifts, and the most shifted of them is the one given. ", "In our tests on a few gas molecules, the frozen core of this PAW file for Si made Si 2p shifts about 10% larger than all-electron ΔSCF's in PySCF with bonds to F or Cl, and about 20% with bonds to O."], "lines": [{"line": "Te 3d", "atom": "Te1", "which": "the defect's own Te", "neighbours_in_r²SCAN": "4 Si at 2.60 to 2.87 Å", "against": "the line of Te_Si(+2) in the same crystal", "shift_eV": {"r²SCAN": -0.65, "HSE06": -0.67, "PBEsol": -0.6}, "agreement_between_methods": "The three methods agree on the sign. They span 0.07 eV, or 11% of their mean size.", "parts_in_r²SCAN_eV": {"initial_state": -0.71, "screening": 0.06}, "alignment_and_images_included_in_r²SCAN_eV": -0.21, "reference_sites_in_r²SCAN": [{"neighbours": "4 Si at 2.62 Å"}]}, {"line": "F 1s", "atom": "F2", "which": "the defect's own F", "neighbours_in_r²SCAN": "1 Si at 1.71 Å", "against": "the line of F_i(+1) in the same crystal", "shift_eV": {"r²SCAN": -2.82, "HSE06": -2.86, "PBEsol": -2.57}, "agreement_between_methods": "The three methods agree on the sign. They span 0.29 eV, or 11% of their mean size.", "parts_in_r²SCAN_eV": {"initial_state": -2.42, "screening": -0.4}, "alignment_and_images_included_in_r²SCAN_eV": 0.03, "reference_sites_in_r²SCAN": [{"neighbours": "2 Si at 1.75 Å"}]}, {"line": "Si 2p", "atom": "Si7", "which": "the Si whose bonds the defect changes most, or one of several such, which is on or near a site of its own, 2.6 Å from the nearest part of the defect", "neighbours_in_r²SCAN": "3 Si at 2.34 to 2.35 Å and 1 Te at 2.60 Å", "against": "the line of Si in the perfect crystal", "shift_eV": {"r²SCAN": 0.95, "HSE06": 1.01, "PBEsol": 0.87}, "agreement_between_methods": "The three methods agree on the sign. They span 0.14 eV, or 15% of their mean size.", "parts_in_r²SCAN_eV": {"initial_state": 1.0, "screening": -0.05}, "alignment_and_images_included_in_r²SCAN_eV": 0.25, "reference_sites_in_r²SCAN": [{"neighbours": "4 Si at 2.36 Å"}]}], "structure_in_r²SCAN": {"shape": "One Te lies on a 4-fold site of Si, with 4 Si at 2.60 to 2.87 Å. One F lies between the sites, with 1 Si at 1.71 Å. Those two atoms are 4.58 Å apart.", "largest_force_eV_per_Å": 0.02, "triplet_above_the_closed_shell_at_this_structure_and_k_point_eV": 1.01, "nearest_and_most_shifted_atoms": {"columns": "atom, x, y and z (Å from the defect's middle), and initial-state shift (eV; F 1s, Si 2p and Te 3d) from its own site in the perfect crystal, or for one of the defect's own atoms from its reference", "rows": ["Te1 1.321 1.321 -1.321 -0.71", "F2 -1.320 -1.321 1.321 -2.42", "Si3 -0.334 -0.334 0.334 +0.92", "Si4 0.025 -2.777 2.777 +0.15", "Si5 -2.777 -2.777 -0.025 +0.15", "Si6 -2.777 0.025 2.778 +0.15", "Si7 2.858 -0.109 -2.857 +1.00", "Si8 -0.109 2.858 -2.858 +1.00", "Si9 2.858 2.858 0.109 +1.00", "Si10 1.456 -1.423 1.423 +0.11", "Si11 -1.423 -1.422 -1.455 +0.11", "Si12 -1.423 1.456 1.423 +0.11", "Si13 -1.364 -4.116 1.364 +0.08", "Si14 -1.364 -1.364 4.117 +0.08", "Si15 -4.116 -1.364 1.364 +0.08", "Si16 -1.390 1.349 -4.125 +0.38", "Si17 -1.390 4.125 -1.348 +0.38", "Si18 1.348 -1.390 -4.124 +0.38", "Si19 1.348 4.125 1.390 +0.38", "Si20 4.125 -1.390 -1.348 +0.38"]}, "references": {"F_i(+1)": "One F lies between the sites, with 2 Si at 1.75 Å. Of the host's other atoms, these have drawn apart: Si–Si from 2.36 to 3.50 Å.", "Te_Si(+2)": "One Te lies on a 4-fold site of Si, with 4 Si at 2.62 Å."}, "primitive_cell_Å": ["0.0000 2.7221 -2.7221", "-2.7221 -2.7221 0.0000", "0.0000 2.7221 2.7221"], "supercell_matrix": [[-3, -6, -3], [-3, 0, 3], [-3, 0, -3]], "nearest_image_Å": 16.3}, "run_times": ["r²SCAN relaxation in VASP, with core levels and a triplet's single point, 3 runs (216 to 217 atoms): 1,312 to 4,450 s each on 16 vCPUs (AMD EPYC, Intel Xeon).", "r²SCAN relaxation of the perfect cell in VASP, with core levels and Bader charges (216 atoms): 645 s on 16 vCPUs (AMD EPYC).", "r²SCAN single point in VASP, and its Bader charges in critic2 (216 atoms): 600 s on 16 vCPUs (AMD EPYC).", "r²SCAN single points without a core hole and with each, in VASP, from a semilocal warm-up, 4 runs (216 to 217 atoms): 562 to 5,959 s each on 16 vCPUs (AMD EPYC, Intel Xeon).", "HSE06 single point without a core hole, in VASP, from a semilocal warm-up, 4 runs (216 to 217 atoms): 1,399 to 2,589 s each on 16 vCPUs (AMD EPYC).", "HSE06 single point with a core hole, in VASP, from a semilocal warm-up, 6 runs (216 to 217 atoms): 1,373 to 2,366 s each on 16 vCPUs (AMD EPYC).", "PBEsol single points without a core hole and with each, in VASP, from a semilocal warm-up, 4 runs (216 to 217 atoms): 412 to 1,483 s each on 16 vCPUs (AMD EPYC, Intel Xeon).", "PBEsol single point without a core hole, in VASP, from a semilocal warm-up (216 atoms): 205 s on 16 vCPUs (AMD EPYC)."]}